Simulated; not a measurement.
{"fragment": "Co(PF3)3", "formula": "CoP3F9", "face": "Co(0001)", "about": "Part of a network of reactions for the thermal atomic layer deposition of Co on itself. The slab was cut from the crystal at rev-vdW-DF2's lattice (a = 2.478, c = 4.003 Å), and is 6.0 Å thick, with its lowest 50% of atoms held. It's a magnet in rev-vdW-DF2, with up to 1.7 μB on an atom, and the learned potentials that proposed its structures take no spin. In rev-vdW-DF2's tests of this slab with Cl, CO and an adatom, a finer k-mesh than the energies' moved an energy of adsorption by up to 0.02 eV (1.2%), a wider cell (where the site was the same) by 0.01 eV (0.7%), and more held layers by 0.02 eV (0.9%), where the percentages are of those energies' mean size. r²SCAN+rVV10 makes the clean slab a stronger magnet than rev-vdW-DF2 does (1.80 μB an atom against 1.67), and can stand apart on it: counted from CH₄ and H₂, it puts a C atom 0.67 eV higher, against at most 0.13 on the pure metals without spin.", "method": "Plane-wave PAW DFT. rev-vdW-DF2 made the structures and vibrations, from starts that learned potentials proposed, and r²SCAN+rVV10, optB88-vdW and RPBE are single points on those structures. optB88-vdW is close kin to rev-vdW-DF2, so their agreement shows little, and RPBE has no dispersion, so it binds large fragments too weakly. A star marks what is adsorbed. Each fragment is alone in its cell on a clean face, where a film that grows is crowded and rough. Energies are electronic, with no zero-point energy unless they say so. The slab is Co100, with its lowest 50 atoms held, in a cell of 1.33 nm² by 25 Å, with a dipole correction. Its k-mesh is 2×2 shifted for structures and 2×2 shifted for energies, which are extrapolated from a Gaussian smearing of 0.2 eV. Each energy had a search for lower electronic states. rev-vdW-DF2's also tested for a magnet, and the other methods have spin only where it found one. Free molecules and solids were relaxed in rev-vdW-DF2 too, in cells and meshes of their own, and each method has one cutoff for them and the slab. Atoms count as bonded within 1.22 times the sum of their covalent radii plus 0.1 Å, and hollows of different stacking aren't told apart. Wavenumbers are with the slab held still, so by the reduced mass the stretch of a bond to one of its atoms is too low, by up to about half where that atom is much the lighter.", "search": "The learned potential PET-MAD relaxed 112 starts, which were made by docking it at random sites. It then tried 96 changes to the lowest. Another learned potential relaxed 144 more starts. DFT relaxed 5 of the proposed structures.", "known_errors": ["Against 9 binding energies of H, O and small molecules on Ru, Rh and Ir, derived from measurements, the mean absolute error was 0.33 eV (29% of the mean size) in rev-vdW-DF2, 0.49 (43%) in r²SCAN+rVV10, 0.33 (29%) in optB88-vdW and 0.29 (25%) in RPBE. In rev-vdW-DF2, all of them were too strong. RPBE's error is mostly that of NH₃ and two alkanes, which it binds too weakly or not at all. In rev-vdW-DF2, 7 differences between them of over 0.2 eV (0.61 on average) were 25% off, and 100% had the right sign. So rev-vdW-DF2 missed our pass mark (0.2 eV and 25%, with differences under 50% off and 85% right in sign). Trends between faces are barely tested. No measured case had a halogen, a precursor or a large ligand, or was on Mo or a compound.", "In all 26 whole reactions that were checked against tabulated enthalpies (of metal halides, carbonyls and RuO₄), all four methods put the way from the gaseous precursor to the film too far uphill, by a mean 1.6 to 1.9 eV a molecule (47% to 57% of the mean size). Their spread doesn't show this error, and how it's shared among the steps is unknown.", "A random 75 early fragments were searched again, about three times as hard and from another seed. In rev-vdW-DF2 that found a state over 0.1 eV lower (3% of a mean formation energy) in 6 of them, by at most 0.8 eV. The larger ones among them had had about 50 to 65 starts on PET-MAD, where later ones have 112."], "first_starts_that_became_something_else_on_PET-MAD": {"Co(PF2)(PF3)2* + F*": 29, "Co(PF2)2(PF3)* + 2 F*": 17, "Co(PF2)2F(PF3)* + F*": 5, "Co(PF2)F(PF3)* + PF2* + F*": 3, "others": 14}, "formation_energy_eV": {"reaction": "Co(solid) + 9 HF(g) + 3 PH3(g) → Co(PF3)3* + 9 H2(g)", "rev-vdW-DF2": -7.27, "r²SCAN+rVV10": -8.29, "optB88-vdW": -7.73, "RPBE": -3.87, "range": "4.42 eV, 65% of their mean size (1.02 eV without RPBE)", "signs": "agree"}, "in_rev-vdW-DF2": {"bonded": "Co to 4 Co; P to 1 Co (×3)", "bonds_to_the_slab_Å": {"Co1–Co(s)": [2.22, 2.22, 2.61, 2.67], "P3–Co(s)": [2.05], "P7–Co(s)": [2.05], "P11–Co(s)": [2.05]}, "own_bonds_Å": {"F2–P3": 1.59, "P3–F4": 1.64, "P3–F5": 1.58, "F6–P7": 1.59, "P7–F8": 1.64, "P7–F9": 1.58, "F10–P11": 1.59, "P11–F12": 1.59, "Co1–F13": 2.21, "P11–F13": 1.67}, "bader_charge_e": -0.16, "bader_charges_e": {"Co1": 0.47, "F2": -0.8, "P3": 2.21, "F4": -0.8, "F5": -0.8, "F6": -0.8, "P7": 2.22, "F8": -0.8, "F9": -0.8, "F10": -0.8, "P11": 2.13, "F12": -0.8, "F13": -0.78}, "work_function_eV": {"clean": 5.22, "with_it": 5.3}, "d_band_centre_of_the_bonded_atoms_when_clean_eV": -1.39, "moment_of_the_cell_μB": {"clean": 165.6, "with_it": 164.35}, "largest_move_of_a_slab_atom_Å": 0.23, "wavenumbers_cm-1": "23 26 29 39 40 45 56 61 70 111 133 169 171 179 180 192 193 201 204 205 240 332 333 335 340 346 347 475 479 487 610 634 666 788 790 794 797 800 813", "poses_and_their_eV_above_it_on_the_structures_mesh": [["Co to 4 Co; P to 1 Co (×3)", 0.0], ["Co to 3 Co", 0.17], ["Co to 3 Co", 0.25]], "structure_Å": "Co1 0.00 0.00 1.72; F2 -4.15 -0.13 2.96; P3 -3.17 -1.08 2.15; F4 -1.84 -0.66 3.02; F5 -3.46 -2.40 2.99; F6 -1.96 3.66 2.96; P7 -0.65 3.29 2.15; F8 -0.34 1.93 3.02; F9 0.34 4.20 2.99; F10 2.49 -2.80 2.89; P11 2.40 -1.38 2.18; F12 3.67 -0.74 2.89; F13 1.34 -0.77 3.31; Co(s) -0.65 -1.16 -0.05; Co(s) -1.81 1.04 0.05; Co(s) 1.86 -1.07 0.23; Co(s) 0.68 1.14 -0.05; Co(s) -3.10 -1.10 0.11; Co(s) -0.60 3.24 0.11"}, "doubts": ["Some of these results are doubtful; see the notes after them."], "notes_on_the_results": {"doubts": ["It has a ligand that touches its Co only by another atom than the usual P, which is 3.38 Å away.", "It has a ligand that touches its Co only by another atom than the usual P, which is 3.38 Å away.", "It has a ligand that touches its Co only by another atom than the usual P, which is 2.81 Å away.", "It changes the cell's moment by -1.2 μB in rev-vdW-DF2, but by +2.4 in r²SCAN+rVV10, so their magnetic states may differ.", "It is 0.17 eV higher in rev-vdW-DF2 in the lowest pose found with no bond past the usual limit.", "In DFT 2 of its 5 starts didn't stay whole, and the lowest of those became Co* + 3 PF3*, so this minimum may be a high and short-lived one, whose energy is no guide to how strongly the face binds it."]}, "run_times": ["a search for a fragment's poses with the learned potential PET-MAD (113 atoms): 1,707 s on 16 vCPUs (AMD EPYC).", "relaxations with a learned potential, and not DFT (113 atoms): 46 s on one shared H100.", "rev-vdW-DF2 relaxation of a slab, 6 runs (100 to 113 atoms): 225 to 2,821 s each on 16 vCPUs (AMD EPYC, Intel Xeon).", "rev-vdW-DF2 single point on a slab, with a search for lower electronic states, 3 runs (100 to 113 atoms): 552 to 812 s each on 16 vCPUs (Intel Xeon).", "r²SCAN+rVV10 single point on a slab, with a search for lower electronic states, 2 runs (100 to 113 atoms): 836 to 1,941 s each on 16 vCPUs (Intel Xeon).", "optB88-vdW single point on a slab, with a search for lower electronic states, 2 runs (100 to 113 atoms): 289 to 927 s each on 16 vCPUs (AMD EPYC, Intel Xeon).", "RPBE single point on a slab, with a search for lower electronic states, 2 runs (100 to 113 atoms): 297 to 371 s each on 16 vCPUs (AMD EPYC).", "rev-vdW-DF2 force constants of an adsorbate by finite differences in the DFT code, 3 runs (113 atoms): 1,291 to 1,917 s each on 16 vCPUs (AMD EPYC, Intel Xeon)."]}